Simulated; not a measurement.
{"formula": "CrO", "space_group": "Cccm", "property": "surface energy and band edges", "of": {"face": "(2 2 1)", "termination": "half a plane of Cr, with O at 0.36 Å beneath it as cut"}, "method": {"name": "r²SCAN+U (U = 1 eV on Cr) on a slab, with HSE06 for the band edges that are marked so", "program": "dft", "known_error": "Magnets with a gap are untested, and on ten faces of other crystals ionisation energies were on average 0.8 eV too low in r²SCAN and 0.4 eV off in HSE06, and up to 1.7 and 1.1 too low. No slab in those tests had a U."}, "notes": ["The slab was started in the crystal's magnetic order, and no other was tried at the face.", "The band edges are the crystal's own, and leave out the face's states in the gap.", "The moments are sizes, for each element's outermost atoms, however deep those lie. Each is within a sphere whose radius is about 0.4 of its atom's shortest bond, so a change in that bond at the face changes the value by that alone.", "The cut leaves half of one plane on each side, and a face that ends in a whole plane can have very different values.", "The cut breaks 12.1 Cr–O (2.00 Å) bonds per nm², besides 15.2 Cr–Cr (2.96 Å) contacts, for the two new faces together.", "The slab is bare and stoichiometric. A learned potential (PET-OMat) chose its cut and starting positions, from which r²SCAN+U relaxed it, with its middle held. A reconstruction may have been missed.", "The remaining notes are on the crystal's structure and ground state.", "In our tests on oxides, the gap in r²SCAN with a U missed measured ones by 0.5 eV on average, and was about as often too wide as too narrow.", "r²SCAN+U can choose the wrong magnetic order, or give one to a crystal that really has none."], "caution": "Some of these results are doubtful; see the notes after them.", "values": {"surface_energy_J_per_m2": 1.22, "ionisation_energy_eV": 4.53, "electron_affinity_eV": 2.78, "ionisation_energy_hse06_eV": 5.24, "electron_affinity_hse06_eV": 2.39, "gap_at_face_eV": 1.54, "empty_surface_states_below_conduction_bottom_eV": 0.21, "tensile_surface_stress_averaged_over_directions_N_per_m": 0.5, "outer_atoms_move_out_from_slab_middle_A": {"Cr": -0.82}, "moment_within_spheres_of_topmost_atoms_μB": {"Cr": 2.93}, "their_moment_within_spheres_in_the_crystal_μB": {"Cr": 2.87}}, "structure": {"cell": {"a": 4.144, "b": 4.237, "c": 5.355}, "sites": [["Cr", "4e", 0.25, 0.25, 0], ["O", "4a", 0, 0, 0.25]], "relaxed_in": "r²SCAN+U (U = 1 eV on Cr)", "starting_structure": "a calculated one from the Materials Project", "slab": {"atoms": 96, "thickness_A": 17.1, "surface_cell": {"a": 5.93, "b": 11.48, "gamma": 75.4}}}, "ground_state": {"method": "r²SCAN+U", "program": "dft", "energy_above_hull_meV_per_atom": 79, "magnetic_order": "antiferromagnetic"}, "notes_on_the_results": {"notes": ["Relaxing forms new Cr–O bonds of 2.02 Å in place of severed ones.", "It moves Cr atoms by up to 1.6 Å, so the values are of a face that has rearranged, and may no longer end as it was cut.", "In HSE06 the crystal and the slab may have their open shells in different states, so its band edges are less sure.", "In the slab's middle, the orbitals that have a U started from the crystal's own filling. Near its faces they went on from a thinner slab's, which had started from that too. The free atoms were slightly shaken. Some or all of the outer Cr ions ended in another filling than the crystal's. The outer ions' other fillings weren't searched, and one may lie lower.", "The remaining notes are on the crystal's structure and ground state.", "The crystal's relaxation began in space group C2/c with 4 atoms in the primitive cell, and ended within 0.03 Å of the higher symmetry of space group Cccm.", "The lowest calculated mixture of competing phases rests on the fitted energy of Cr, with which that metal's compounds are usually off by 0.1 eV for each of its atoms, and seldom by over 0.3. Alloys and other metal-rich compounds of Cr are left out in r²SCAN+U, and one of them might lower the mixture.", "In rougher runs, whose k-points may differ, another magnetic order lies only 0.2 meV per Cr above the one that is given, and has a gap in r²SCAN+U that is about 0.5 eV wider."]}, "run_times": {"this_property": ["The learned potential PET-OMat, first guess at the structure, which DFT may not use (8 atoms): 14 s on 4 vCPUs (AMD EPYC).", "The learned potential PET-OMat, screening and relaxations of candidate slabs, 3 runs (at most 96 atoms): from 68 s (1 face) to 3.4 min (12 faces) on 16 vCPUs, summing to 6.3 min.", "r²SCAN+U relaxation in a fixed cell, 9 runs (spin-polarised): from 13 s (8 atoms, 120 k-points, 4 steps) to 5.6 min (96 atoms, 6 k-points, cell with vacuum, 6 steps) on 16 vCPUs (Intel Xeon), summing to 21 min.", "r²SCAN+U single point, 3 runs (spin-polarised): from 13 s (8 atoms, 120 k-points) to 31 s (16 atoms, 72 k-points) on 4 vCPUs (Intel Xeon), summing to 68 s.", "r²SCAN+U single point, 9 runs (spin-polarised, cell with vacuum): from 30 s (40 atoms, 6 k-points) to 5.1 min (96 atoms, 8 k-points) on 16 vCPUs (Intel Xeon), summing to 17 min.", "r²SCAN+U single point with band energies, 3 runs (spin-polarised, cell with vacuum): from 2.7 min (56 atoms, 12 k-points, bands at 29 k-points) to 13 min (96 atoms, 8 k-points, bands at 22 k-points) on 16 vCPUs (Intel Xeon), summing to 25 min.", "r²SCAN+U single point with band energies (8 atoms, 72 k-points, bands at 1 k-point, spin-polarised): 9 s on 4 vCPUs (Intel Xeon).", "HSE06 single point with band energies (8 atoms, 72 k-points, bands at 7 k-points, spin-polarised): 21 s on 16 vCPUs (AMD EPYC).", "HSE06 single point, 2 runs (64 atoms, 6 k-points, spin-polarised, cell with vacuum): 98 min to 1.9 h each on 32 vCPUs (Intel Xeon).", "HSE06 single point (40 atoms, 6 k-points, spin-polarised, cell with vacuum): 35 min on 16 vCPUs (Intel Xeon).", "Together these used 140 vCPU-hours.", "These runs were for 3 cuts of its faces together."]}}